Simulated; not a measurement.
{"formula": "Sr2YCu2NiO7", "space_group": "Ima2", "property": "altermagnetism and spin splitting", "method": {"name": "r²SCAN+U (U = 3 eV on Cu and 2.4 eV on Ni)", "program": "dft", "known_error": "Its classing of a given order agreed with a second analysis for all 137 antiferromagnets in our tests, and r²SCAN overstated the largest splitting by 40% in the one metal that we set against photoemission (Yang et al., arXiv:2405.12575)."}, "notes": ["In the calculated order, spins are opposed in all of the Cu–Cu pairs at 3.35 Å and in all of the Ni–Ni pairs at 3.35 Å. The real crystal's pattern can be another.", "The remaining notes are on the crystal's structure and ground state.", "In our tests on ten oxides and oxychlorides of divalent Cu, the gap in r²SCAN with a U missed measured ones by 0.4 eV on average, and was from 1.0 too narrow to 0.4 too wide.", "r²SCAN+U can choose the wrong magnetic order, or give one to a crystal that really has none.", "Where Cu is beyond divalent, the gap and the moments can be false: r²SCAN with a U gave both to LaCuO₃, whose films are paramagnetic metals (Wang et al., arXiv:2504.07369, 2025)."], "structure": {"cell": {"a": 22.707, "b": 5.466, "c": 5.394}, "sites": [["Sr", "8c", 0.1517, 0.0112, 0], ["Y", "4a", 0, 0, 0.0022], ["Cu", "8c", 0.0737, 0.5001, 0.0028], ["Ni", "4b", 0.25, 0.5687, 0.9579], ["O", "4b", 0.25, 0.6215, 0.6136], ["O", "8c", 0.0619, 0.2458, 0.2489], ["O", "8c", 0.065, 0.7467, 0.2564], ["O", "8c", 0.175, 0.0403, 0.5215]], "relaxed_in": "r²SCAN+U (U = 3 eV on Cu and 2.4 eV on Ni)", "starting_structure": "a calculated one from the Alexandria database"}, "values": {"is_altermagnet": true, "largest_spin_moment_within_a_sphere_μB": 1.83, "wave_type": "d", "mean_splitting_in_the_top_1_eV_of_filled_states_eV": 0.02, "mean_splitting_in_the_bottom_1_eV_of_empty_states_eV": 0.002, "largest_splitting_in_those_filled_states_eV": 0.116, "is_clearly_below_other_sorts_of_order": true, "best_other_order_less_best_altermagnet_meV_per_magnetic_atom": 2.7}, "ground_state": {"method": "r²SCAN+U", "program": "dft", "energy_above_hull_meV_per_atom": 44, "magnetic_order": "antiferromagnetic"}, "notes_on_the_results": {"notes": ["It is an altermagnet, of d-wave type. No translation or inversion takes one spin's atoms to the other's, but a twofold rotation does. So the two spins' bands are split, with a sign that changes across two surfaces through Γ. Of the orders that were searched, the best that isn't an altermagnet lies 2.7 meV per Cu or Ni atom higher. That compares the best order of each sort on the structure and k-points of the search's rougher runs, and so leaves out what each gains by relaxing. An order that alternates from cell to cell is no altermagnet. For each of the 4 distinct ways to double the cell, the one that is most like this order was also run, with no atom moved from this order's own relaxed structure. The lowest of those, which alternates across the (100) planes, lies 3 meV per Cu or Ni atom higher. The energy that is given for the best other order counts the lowest of the doubled cells too.", "The splittings leave out spin–orbit coupling, and are between each band and the same band of the other spin at its k-point. A mean splitting is over a mesh of 251 k-points that is skewed to keep off the planes where symmetry allows no splitting. The largest splitting found in the top 1 eV of the filled states is 0.12 eV, between −1.11 and −0.99 eV from the valence top, at a point near k = (1, 0.13, 0.3). Bands are paired in order of energy, which understates a splitting where they cross. Here k is in the reciprocal axes of the conventional cell."]}, "run_times": {"this_property": ["r²SCAN+U single point with band energies (26 atoms, 147 k-points, bands at 125 k-points, spin-polarised): 2.2 min on 16 vCPUs (AMD EPYC).", "r²SCAN+U single point, 5 runs (spin-polarised): from 36 s (26 atoms, 72 k-points) to 2.3 min (52 atoms, 36 k-points) on 16 vCPUs (AMD EPYC), summing to 7.5 min.", "Together these used 2.6 vCPU-hours."]}}